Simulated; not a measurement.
{"formula": "BaFe2Se3", "space_group": "Pmc2_1", "property": "relaxed structure and ground state", "method": {"name": "revPBE", "program": "dft", "in_general": "The crystal is relaxed with density functional theory in a plane-wave PAW code, using revPBE, a GGA functional, with spin. DFT starts from a learned potential's guess (PET-MAD or PET-OMat) where that lies near the starting structure, and from the starting structure too where the guess goes far. A few collinear magnetic orders are tried wherever a moment survives, and the relaxation keeps the starting symmetry unless such an order lowers it. All this is at 0 K, for perfectly ordered crystals, without zero-point energy, spin–orbit coupling, a Hubbard U or long-range dispersion forces."}, "values": {"volume_Å3_per_atom": 26.67, "density_g_per_cm3": 5.04, "formation_energy_eV_per_atom": -0.849, "band_gap_eV": 0.51, "least_direct_gap_eV": 0.51, "magnetic_order": "antiferromagnetic", "net_spin_moment_μB_per_formula_unit": 0.0, "largest_atomic_spin_moment_μB": 2.96}, "structure": {"cell": {"a": 5.384, "b": 9.316, "c": 12.763}, "sites": [["Ba", "2a", 0, 0.2218, 0], ["Ba", "2b", 0.5, 0.2605, 0.3498], ["Fe", "4c", 0.2615, 0.1159, 0.6727], ["Fe", "4c", 0.2617, 0.4012, 0.7042], ["Se", "2a", 0, 0.0636, 0.2567], ["Se", "2a", 0, 0.2828, 0.5761], ["Se", "2a", 0, 0.4884, 0.3368], ["Se", "2b", 0.5, 0.005, 0.5325], ["Se", "2b", 0.5, 0.2309, 0.8193], ["Se", "2b", 0.5, 0.4169, 0.1098]], "relaxed_in": "revPBE", "starting_structure": "a measured one from the Crystallography Open Database", "before_relaxation": {"space_group": "Pnma", "cell": {"a": 12, "b": 5.471, "c": 9.216}, "sites": [["Ba", "4c", 0.1841, 0.25, 0.0106], ["Fe", "8d", 0.0053, 0.0007, 0.3546], ["Se", "4c", 0.1273, 0.25, 0.5071], ["Se", "4c", 0.3569, 0.25, 0.7305], ["Se", "4c", 0.3981, 0.25, 0.3174]]}}, "measured": ["The calculation began from the structure of COD 1504313 (Caron et al., Physical Review B, 2011, doi:10.1103/PhysRevB.84.180409)."], "notes_on_the_results": {"notes": ["Relaxed BaFe₂Se₃: space group Pmc2_1, 24 atoms in the primitive cell, 26.67 Å³ per atom, 5.04 g/cm³", "The crystal began in space group Pnma with 24 atoms in the primitive cell, and lost some of that symmetry.", "Neighbours: Ba1 has 9 Se (8 at 3.41 to 3.59 and 1 at 4.09 Å) and 2 Fe at 4.09 Å [2 more Se at 4.72 to 4.80 Å]. Ba2 has 8 Se (6 at 3.33 to 3.47 and 2 at 3.95 Å) and 2 Fe at 3.88 Å [2 more Se at 4.48 to 4.59 Å]. Fe1 and Fe2 have 4 Se at 2.42 to 2.51 Å and 3 Fe at 2.57 to 2.82 Å [FeSe₄ tetrahedron, angles 99 to 117°]. Se1 has 2 Fe at 2.43 Å (71° apart) and 4 Ba (2 at 3.47, 1 at 3.59 and 1 at 4.09 Å). Se2 has 4 Fe (2 at 2.42 and 2 at 2.43 Å) and 2 Ba at 3.95 Å. Se3, Se4 and Se6 have 2 Fe at 2.43 to 2.44 Å (63 to 71° apart) and 3 Ba at 3.33 to 3.54 Å. Se5 has 4 Fe at 2.51 Å and 2 Ba at 3.55 Å.", "Formation energy: −0.849 eV per atom, from bcc Ba (space group Im-3m), ferromagnetic bcc Fe (space group Im-3m) and trigonal Se (space group P3_121).", "Magnetism: antiferromagnetic, with no net moment. Spins are parallel out to 2.69 Å, and opposed in all of the Fe1–Fe1 pairs at 2.82 Å and in all of the Fe2–Fe2 pairs at 2.82 Å. The spins form (102) layers 2.0 to 2.2 Å apart, two up and two down. The moments within atomic spheres, whose radii are about 0.4 of each atom's shortest bond and so grow with it, are Fe1 ±2.96, Fe2 ±2.95, Se5 ±0.14, Se4 ±0.13, Se6 ±0.14 μB.", "This is the lowest state found from 40 collinear starts. On the structure relaxed from parallel spins, rougher runs with fewer k-points give the states these energies in meV per Fe, by the share of Fe–Fe pairs that are opposed: this order (none at 2.56 Å, half at 2.70 Å and all at 6.61 Å), −116; none at 2.56 Å, half at 2.70 Å and half at 6.61 Å, −115; none at 2.56 Å, all at 2.70 Å and none at 6.61 Å, −62; none at 2.56 Å, all at 2.70 Å and half at 6.61 Å, −62; all at 2.56 Å, none at 2.70 Å and all at 6.61 Å, −35; parallel, 0. With each relaxed and with the full k-points, this state lies 162 meV per Fe below parallel spins. The list leaves out further states, from −61 up. In the list, the states at −62 and 0 are metals.", "Band gap (revPBE): 0.51 eV, direct. That is in the zone of the magnetic cell, which is twice as large as the crystal's primitive cell and folds its bands."]}, "run_times": {"this_calculation": ["revPBE single point, 2 runs (24 atoms): 32 s (60 k-points, light settings) and 1.7 min (24 k-points, spin-polarised) on 4 vCPUs (Intel Xeon).", "revPBE single point, 48 runs (spin-polarised): from 14 s (24 atoms, 60 k-points, light settings) to 2.0 min (48 atoms, 30 k-points, light settings) on 16 vCPUs, summing to 29 min.", "revPBE relaxation, 11 runs: from 18 s (24 atoms, 72 k-points, 2 steps) to 3.9 min (24 atoms, 72 k-points, spin-polarised, 9 steps) on 16 vCPUs, summing to 17 min.", "revPBE single point with band energies, 2 runs (48 atoms, 36 k-points, spin-polarised): 2.0 min (bands at 4 k-points) and 3.1 min (bands at 42 k-points) on 16 vCPUs (AMD EPYC).", "Together these used 14 vCPU-hours."]}}